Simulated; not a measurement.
{"formula": "ZrTi2Ni2Pd2As4", "space_group": "Pm", "property": "Bader charges", "method": {"name": "r²SCAN, with Bader's analysis of the density", "program": "our DFT code", "known_error": "In our tests on over 100 crystals, our DFT code's and VASP's mean charges of an element differed by 0.01 e in the median, and by about 0.3 e at most, in perchlorates, where our DFT code's match a calculation with all the electrons."}, "notes": ["Sites are numbered by element in the order of the structure's list, and are given only where an element's atoms differ by 0.05 e or more.", "A Bader charge is not an oxidation state: in a salt it's usually smaller, and in an alloy it also counts how the atoms share the space.", "Our own script averages the atoms' charges, and gives any maximum of the density on a bond between two like atoms of a non-metal or metalloid to those atoms.", "Electrons between the atoms, as in an electride, count as an atom's unless the density has a maximum there."], "structure": {"cell": {"a": 6.422, "b": 3.778, "c": 7.311, "beta": 90.25}, "sites": [["Zr", "1a", 0, 0, 0], ["Ti", "1a", 0.4936, 0, 0.8685], ["Ti", "1b", 0.9278, 0.5, 0.3863], ["Ni", "1a", 0.0849, 0, 0.6343], ["Ni", "1b", 0.8443, 0.5, 0.7438], ["Pd", "1a", 0.6063, 0, 0.2645], ["Pd", "1b", 0.3095, 0.5, 0.1285], ["As", "1a", 0.2051, 0, 0.3373], ["As", "1a", 0.7089, 0, 0.5856], ["As", "1b", 0.2259, 0.5, 0.7811], ["As", "1b", 0.7065, 0.5, 0.0512]], "relaxed_in": "r²SCAN", "starting_structure": "a calculated one from the Open Quantum Materials Database"}, "values": {"mean_charges_e": {"Zr": 1.64, "Ti": 1.46, "Ni": -0.19, "Pd": -0.46, "As": -0.82}, "charges_of_unlike_sites_e": {"Ti1": 1.44, "Ti2": 1.49, "Ni1": -0.16, "Ni2": -0.21, "Pd1": -0.38, "Pd2": -0.54, "As1": -0.74, "As2": -0.65, "As3": -0.83, "As4": -1.05}, "mean_basin_volumes_Å3": {"Zr": 13.3, "Ti": 10.6, "Ni": 12.4, "Pd": 18.2, "As": 20.4}}, "ground_state": {"method": "r²SCAN", "program": "our DFT code", "energy_above_hull_meV_per_atom": 20, "magnetic_order": "none"}, "run_times": {"this_property": ["Our DFT code, r²SCAN single point with Bader charges (11 atoms, 500 k-points): 35 s on 16 vCPUs (AMD EPYC)."]}}